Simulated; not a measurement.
{"formula": "YbPd3", "space_group": "Pm-3m", "property": "altermagnetism and spin splitting", "method": {"name": "r²SCAN", "program": "dft", "known_error": "Its classing of a given order agreed with a second analysis for all 137 antiferromagnets in our tests, so it is as sure as the calculated order and structure."}, "notes": ["These values belong to the calculated collinear order, which may well not be the real one, and another order would have others.", "In the calculated order, spins are opposed in all of the Yb–Yb pairs at 4.08 Å and in none at 5.76 Å. The real crystal's pattern can be another.", "The values leave out spin–orbit coupling.", "The remaining notes are on the crystal's structure and ground state.", "r²SCAN binds trivalent Yb too weakly, by about 0.6 eV for each Yb atom beyond its usual error, and divalent YbCl₂ by 0.4, in our tests against measurement. It also puts Yb's filled 4f levels too high, which narrows the gap of a compound of divalent Yb or closes it.", "r²SCAN can give a metal moments that are too large, or that the real one lacks, and can choose the wrong order."], "caution": "The crystal's structure or ground state is in some doubt; see the notes after the results.", "values": {"is_altermagnet": false, "largest_spin_moment_within_a_sphere_μB": 0.61}, "structure": {"cell": {"a": 4.076}, "sites": [["Yb", "1a", 0, 0, 0], ["Pd", "3c", 0, 0.5, 0.5]], "relaxed_in": "r²SCAN", "starting_structure": "a measured one from the Crystallography Open Database"}, "ground_state": {"method": "r²SCAN", "program": "dft", "energy_above_hull_meV_per_atom": 0, "magnetic_order": "antiferromagnetic", "kind_of_order_is_decided_in_this_method": false}, "notes_on_the_results": {"notes": ["It isn't an altermagnet, since a translation takes one spin's atoms to the other's, which makes the two spins' bands the same at every k-point. None of the orders that were searched is one.", "The remaining notes are on the crystal's structure and ground state.", "The magnetic order is undecided, since the lowest states are too close to rank with confidence."]}}